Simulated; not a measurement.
{"material": "Fm-3m ZrN(100) on Pnma GeSe(100)", "family": "metals on semiconductors and insulators", "design": {"substrate": "GeSe", "film": "ZrN", "fit": 1}, "method": "One abrupt interface between two stoichiometric slabs in vacuum, at 0 K, with the film strained to the substrate. Indices are on the axes of each space group's standard setting. Each crystal was relaxed beforehand in r²SCAN+rVV10 in VASP. The learned potential PET-MAD ranked its faces and endings, and with D3 chose the arrangement, and but for magnetic metals and some other magnets set the film's thinning and inner displacements and each slab's far face, which DFT holds as they are. r²SCAN+rVV10 in our DFT code (PAW, 480 eV, dipole correction) relaxed up to 6 Å on each side of the interface, and the same atoms of each slab alone, for up to three pairs of endings. The values are those of the pair with the highest work of separation less the cost of its two cuts, which is the potential's less what the bare slabs gain in DFT. Band edges are those of the unstrained bulk crystals in HSE06, plus any spin–orbit shift from r²SCAN in VASP, lined up by the atoms' potentials in each slab's middle, and followed to the interface along any field there.", "check_against_measurements": {"summary": "The barriers were compared with published measurements on 249 pairs, whatever face was measured and with a pair's two barriers related by its measured gap, and were 0.45 eV off for electrons and 0.53 for holes (root mean square), with the largest misses on wide gaps. Their differences between two substrates under one metal beat predicting none, though for electrons only narrowly without the gaps of over 5 eV, but those between two metals on one substrate didn't: they were 0.44 eV off against 0.38, though 70% of those measured at 0.2 eV or more had the right sign. The works were compared with those of 62 pairs, mostly from liquid drops on ceramics or glass and then raised by 28% (the median by which the solid metals' calculated surface energies exceed their liquids' measured surface tensions), and were 0.76 J/m² too high on average, most of all on nitrides, SiC and diamond, and their differences were worse than predicting none (1.04 against 0.54 J/m²). The dipole is unchecked. Where two metals' barriers were calculated to differ by 0.65 eV or more, the measured difference was typically a third of that, so a ranking of metals is the calculation's, and may not hold in real contacts. The 25 electron barriers that were calculated at 0.6 eV or less, with 1.5 eV or more for holes, were 0.5 eV too low on average. About a fifth of the library was added after this comparison: most of its magnets, ordered alloys and semimetals, every crystal of over 24 atoms, and those with Pr, Nd or a noble gas. Eleven electron barriers with those metals, seven of them Cr's, were then 0.77 eV off, or 0.43 without Cr on BN, which was 2.2 eV too low. Three more were stopped unfinished.", "properties": {"electron barrier": {"bar": "missed, with an error in a change of substrate of 0.63 eV, against a bar of 0.40 and 1.31 for predicting no change", "least_change_taken_as_resolved": "0.65 eV"}, "hole barrier": {"bar": "missed, with an error in a change of substrate of 0.80 eV, against a bar of 0.40 and 1.71 for predicting no change", "least_change_taken_as_resolved": "0.8 eV"}}, "failed": {"a barrier's change between two metals on one substrate": "an error of 0.44 eV, against a bar of 0.40 and 0.38 for predicting no change", "work of separation": "an error in a change of 1.04 J/m², against a bar of 0.45 and 0.54 for predicting no change"}}, "known_limit": "Against measurements of liquid metals on crystals with a gap, this method's works of separation did worse than predicting no change. They are those of ideal, clean faces, and can be many times the measured ones, above all on diamond, SiC and nitrides.", "warnings": ["Nothing tests how far the two crystals would react in time, or whether this interface could be grown. Other faces, endings or oxygen contents can give very different values."], "caution": "Some of these results are doubtful; see the notes after them.", "substrate": {"formula": "GeSe", "space_group": "Pnma", "lattice_lengths_A": [10.904, 3.785, 4.571], "face": "(100)", "cells_in_the_ending": 1, "outer_planes_before_relaxing": "GeSe, GeSe at 2.6 Å", "on_the_relaxed_bare_face": "each element's outermost atom lies at a depth of 0.0 Å for Ge and 0.2 Å for Se", "hse06_gap_eV": 1.33, "r2scan_rvv10_gap_without_spin_orbit_coupling_eV": 1.04, "spin_orbit_coupling_included": true, "bare_ionisation_energy_eV": 4.96, "bare_electron_affinity_eV": 3.63}, "film": {"formula": "ZrN", "space_group": "Fm-3m", "lattice_lengths_A": [4.58, 4.58, 4.58], "face": "(100)", "cells_in_the_ending": 1, "outer_planes_before_relaxing": "ZrN, ZrN at 2.3 Å", "on_the_relaxed_bare_face": "each element's outermost atom lies at a depth of 0.0 Å for N and 0.2 Å for Zr", "note": "The lattice lengths are the unstrained crystal's, and the bare levels the strained film's.", "bare_work_function_eV": 2.21}, "fit": "8 cells of ZrN(100) on 5 of GeSe(100), with [001] along [001], in 86.5 Å² and 196 atoms; the film is strained by +3.3% and −0.2% in the plane and −0.3% along its normal", "values": {"electron_barrier_eV": 0.21, "hole_barrier_eV": 1.12, "work_of_separation_J_per_m2": 0.93, "shortest_distance_across_A": 2.9, "interface_dipole_eV": -1.63}, "standard_errors": {"electron_barrier_eV": 0.2, "hole_barrier_eV": 0.2, "interface_dipole_eV": 0.2}, "definitions": {"electron_barrier_eV": "The substrate's conduction edge less the Fermi level.", "hole_barrier_eV": "The Fermi level less the substrate's valence edge.", "work_of_separation_J_per_m2": "The energy to part the interface into two relaxed slabs, with the film still strained.", "shortest_distance_across_A": "The shortest distance between an atom of the substrate and one of the film.", "interface_dipole_eV": "How far joining raises the film's levels against the substrate's, from where a common vacuum level puts them.", "standard_errors": "Rough allowances for tied endings, a field in a slab, charge in r²SCAN's bands or a semimetal's gap on the k-mesh. They aren't statistical, and leave out the method's own error."}, "search": ["the learned potential PET-MAD, with D3's dispersion, relaxed 32 placings, and has a work of separation of 0.98 J/m² for this one", "GeSe ends, before relaxing and in one cell of its face, in GeSe, GeSe at 2.6 Å", "ZrN ends, before relaxing and in one cell of its face, in ZrN, ZrN at 2.3 Å"], "other_endings": [], "bonding": "shortest distance across 2.90 Å (Zr–Se, the film's atom first); contacts within 1.17 times their covalent radii and 0.7 Å of both atoms' shortest: Zr–Se 3.5 per nm² at 2.90–3.01 Å, Zr–Ge 4.6 per nm² at 2.94–3.21 Å", "structure": {"cell_A": [[0.0, 4.571, 0.0], [-18.927, 0.0, 0.0], [0.0, 0.0, 53.76]], "symbols": "Ge Se Se Ge Ge Se Se Ge Ge Se Se Ge Ge Se Se Ge Ge Se Se Ge Ge Se Se Ge Ge Se Se Ge Ge Se Se Ge Ge Se Se Ge Ge Se Se Ge Ge Se Se Ge Ge Se Se Ge Ge Se Se Ge Ge Se Se Ge Ge Se Se Ge Ge Se Se Ge Ge Se Se Ge Ge Se Se Ge Ge Se Se Ge Ge Se Se Ge Ge Se Se Ge Ge Se Se Ge Ge Se Se Ge Ge Se Se Ge Ge Se Se Ge Zr N Zr N Zr N Zr N Zr N Zr N Zr N Zr N Zr N Zr N Zr N Zr N Zr N Zr N Zr N Zr N Zr N Zr N Zr N Zr N Zr N Zr N Zr N Zr N Zr N Zr N Zr N Zr N Zr N Zr N Zr N Zr N Zr N Zr N Zr N Zr N Zr N Zr N Zr N Zr N Zr N Zr N Zr N Zr N Zr N Zr N Zr N Zr N", "substrate_atoms": 100, "positions_from_the_learned_potential_A": [[-12.31, 2.82, 7.35], [-14.2, 4.54, 7.56], [-12.3, 2.26, 9.82], [-14.2, 0.55, 10.04], [-12.3, 4.04, 12.86], [-14.2, 2.34, 13.13], [-12.3, 0.05, 15.36], [-14.2, 1.75, 15.63], [-12.3, 2.82, 18.32], [-14.2, 4.52, 18.58], [-12.3, 2.23, 20.81], [-14.2, 0.53, 21.08], [-12.3, 4.04, 23.77], [-14.2, 2.34, 24.04], [-12.3, 0.05, 26.27], [-14.2, 1.75, 26.53], [-12.29, 2.8, 29.05], [-14.19, 4.49, 29.5], [-12.23, 2.23, 31.59], [-13.93, 0.4, 31.95], [-8.52, 2.82, 7.35], [-10.41, 4.54, 7.56], [-8.52, 2.26, 9.82], [-10.41, 0.55, 10.04], [-8.52, 4.04, 12.86], [-10.41, 2.34, 13.13], [-8.52, 0.05, 15.36], [-10.41, 1.75, 15.63], [-8.52, 2.82, 18.32], [-10.41, 4.52, 18.58], [-8.52, 2.23, 20.81], [-10.41, 0.53, 21.08], [-8.52, 4.04, 23.77], [-10.41, 2.34, 24.04], [-8.52, 0.05, 26.27], [-10.41, 1.75, 26.53], [-8.53, 2.78, 29.1], [-10.4, 4.52, 29.32], [-8.6, 2.22, 31.65], [-10.43, 0.42, 31.78], [-4.74, 2.82, 7.35], [-6.63, 4.54, 7.56], [-4.73, 2.26, 9.82], [-6.63, 0.55, 10.04], [-4.73, 4.04, 12.86], [-6.62, 2.34, 13.13], [-4.73, 0.05, 15.36], [-6.62, 1.75, 15.63], [-4.73, 2.82, 18.32], [-6.62, 4.52, 18.58], [-4.73, 2.23, 20.81], [-6.62, 0.53, 21.08], [-4.73, 4.04, 23.77], [-6.62, 2.34, 24.04], [-4.73, 0.05, 26.27], [-6.62, 1.75, 26.53], [-4.8, 2.74, 29.32], [-6.63, 4.48, 29.54], [-4.9, 2.02, 31.99], [-6.88, 0.41, 31.99], [-0.95, 2.82, 7.35], [-2.84, 4.54, 7.56], [-0.95, 2.26, 9.82], [-2.84, 0.55, 10.04], [-0.95, 4.04, 12.86], [-2.84, 2.34, 13.13], [-0.95, 0.05, 15.36], [-2.84, 1.75, 15.63], [-0.95, 2.82, 18.32], [-2.84, 4.52, 18.58], [-0.95, 2.23, 20.81], [-2.84, 0.53, 21.08], [-0.95, 4.04, 23.77], [-2.84, 2.34, 24.04], [-0.95, 0.05, 26.27], [-2.84, 1.75, 26.53], [-0.93, 2.74, 29.39], [-2.86, 4.4, 29.73], [-0.92, 1.93, 32.05], [-2.96, 0.39, 32.16], [-16.09, 2.82, 7.35], [-17.98, 4.54, 7.56], [-16.09, 2.26, 9.82], [-17.98, 0.55, 10.04], [-16.09, 4.04, 12.86], [-17.98, 2.34, 13.13], [-16.09, 0.05, 15.36], [-17.98, 1.75, 15.63], [-16.09, 2.82, 18.32], [-17.98, 4.52, 18.58], [-16.09, 2.23, 20.81], [-17.98, 0.53, 21.08], [-16.09, 4.04, 23.77], [-17.98, 2.34, 24.04], [-16.09, 0.05, 26.27], [-17.98, 1.75, 26.53], [-16.0, 2.74, 29.3], [-17.94, 4.41, 29.71], [-15.89, 2.04, 31.97], [-17.81, 0.38, 32.15], [-15.06, 4.24, 46.22], [-12.69, 4.24, 46.41], [-15.06, 1.95, 44.05], [-15.06, 4.24, 44.09], [-15.06, 4.24, 41.78], [-17.43, 4.24, 41.78], [-15.06, 1.95, 39.5], [-15.06, 4.24, 39.5], [-15.07, 4.24, 37.23], [-15.07, 1.95, 37.17], [-15.11, 1.96, 34.98], [-15.11, 4.23, 34.95], [-0.86, 4.24, 46.22], [-17.43, 4.24, 46.41], [-0.86, 1.95, 44.05], [-0.86, 4.24, 44.09], [-0.86, 4.24, 41.78], [-3.23, 4.24, 41.78], [-0.86, 1.95, 39.5], [-0.86, 4.24, 39.5], [-0.87, 4.24, 37.24], [-0.87, 1.95, 37.19], [-0.87, 1.96, 34.98], [-0.87, 4.24, 34.98], [-17.43, 1.95, 46.22], [-15.06, 1.95, 46.41], [-17.43, 4.24, 44.05], [-17.43, 1.95, 44.09], [-17.43, 1.95, 41.78], [-0.86, 1.95, 41.78], [-17.43, 4.24, 39.5], [-17.43, 1.95, 39.5], [-17.44, 1.96, 37.24], [-17.44, 4.24, 37.19], [-17.45, 4.23, 35.01], [-17.46, 1.96, 34.97], [-5.6, 4.24, 46.22], [-3.23, 4.24, 46.41], [-5.6, 1.95, 44.05], [-5.6, 4.24, 44.09], [-5.6, 4.24, 41.78], [-7.96, 4.24, 41.78], [-5.6, 1.95, 39.5], [-5.6, 4.24, 39.5], [-5.59, 4.24, 37.23], [-5.59, 1.95, 37.17], [-5.55, 1.96, 34.98], [-5.55, 4.23, 34.96], [-3.23, 1.95, 46.22], [-0.86, 1.95, 46.41], [-3.23, 4.24, 44.05], [-3.23, 1.95, 44.09], [-3.23, 1.95, 41.78], [-5.6, 1.95, 41.78], [-3.23, 4.24, 39.5], [-3.23, 1.95, 39.5], [-3.23, 1.96, 37.24], [-3.23, 4.24, 37.19], [-3.22, 4.23, 35.02], [-3.21, 1.96, 34.97], [-10.33, 4.24, 46.22], [-7.96, 4.24, 46.41], [-10.33, 1.95, 44.05], [-10.33, 4.24, 44.09], [-10.33, 4.24, 41.78], [-12.69, 4.24, 41.78], [-10.33, 1.95, 39.5], [-10.33, 4.24, 39.5], [-10.33, 4.23, 37.21], [-10.33, 1.94, 37.16], [-10.32, 1.94, 35.0], [-10.32, 4.21, 34.93], [-7.96, 1.95, 46.22], [-5.6, 1.95, 46.41], [-7.96, 4.24, 44.05], [-7.96, 1.95, 44.09], [-7.96, 1.95, 41.78], [-10.33, 1.95, 41.78], [-7.96, 4.24, 39.5], [-7.96, 1.95, 39.5], [-7.95, 1.95, 37.22], [-7.95, 4.23, 37.15], [-7.93, 4.22, 34.98], [-7.94, 1.95, 34.94], [-12.69, 1.95, 46.22], [-10.33, 1.95, 46.41], [-12.69, 4.24, 44.05], [-12.69, 1.95, 44.09], [-12.69, 1.95, 41.78], [-15.06, 1.95, 41.78], [-12.69, 4.24, 39.5], [-12.69, 1.95, 39.5], [-12.71, 1.95, 37.21], [-12.71, 4.23, 37.14], [-12.73, 4.22, 34.97], [-12.72, 1.95, 34.94]], "relaxed_positions_A": [[-12.31, 2.82, 7.35], [-14.2, 4.54, 7.56], [-12.3, 2.26, 9.82], [-14.2, 0.55, 10.04], [-12.3, 4.04, 12.86], [-14.2, 2.34, 13.13], [-12.3, 0.05, 15.36], [-14.2, 1.75, 15.63], [-12.3, 2.82, 18.32], [-14.2, 4.52, 18.58], [-12.3, 2.23, 20.81], [-14.2, 0.53, 21.08], [-12.3, 4.04, 23.77], [-14.2, 2.34, 24.04], [-12.3, 0.05, 26.27], [-14.2, 1.75, 26.53], [-12.31, 2.83, 29.07], [-14.2, 4.49, 29.51], [-12.21, 2.24, 31.6], [-13.92, 0.45, 32.04], [-8.52, 2.82, 7.35], [-10.41, 4.54, 7.56], [-8.52, 2.26, 9.82], [-10.41, 0.55, 10.04], [-8.52, 4.04, 12.86], [-10.41, 2.34, 13.13], [-8.52, 0.05, 15.36], [-10.41, 1.75, 15.63], [-8.52, 2.82, 18.32], [-10.41, 4.52, 18.58], [-8.52, 2.23, 20.81], [-10.41, 0.53, 21.08], [-8.52, 4.04, 23.77], [-10.41, 2.34, 24.04], [-8.52, 0.05, 26.27], [-10.41, 1.75, 26.53], [-8.5, 2.82, 29.11], [-10.4, 4.51, 29.34], [-8.61, 2.24, 31.66], [-10.43, 0.45, 31.83], [-4.74, 2.82, 7.35], [-6.63, 4.54, 7.56], [-4.73, 2.26, 9.82], [-6.63, 0.55, 10.04], [-4.73, 4.04, 12.86], [-6.62, 2.34, 13.13], [-4.73, 0.05, 15.36], [-6.62, 1.75, 15.63], [-4.73, 2.82, 18.32], [-6.62, 4.52, 18.58], [-4.73, 2.23, 20.81], [-6.62, 0.53, 21.08], [-4.73, 4.04, 23.77], [-6.62, 2.34, 24.04], [-4.73, 0.05, 26.27], [-6.62, 1.75, 26.53], [-4.79, 2.78, 29.26], [-6.61, 4.49, 29.54], [-4.9, 2.04, 32.03], [-6.88, 0.46, 32.07], [-0.95, 2.82, 7.35], [-2.84, 4.54, 7.56], [-0.95, 2.26, 9.82], [-2.84, 0.55, 10.04], [-0.95, 4.04, 12.86], [-2.84, 2.34, 13.13], [-0.95, 0.05, 15.36], [-2.84, 1.75, 15.63], [-0.95, 2.82, 18.32], [-2.84, 4.52, 18.58], [-0.95, 2.23, 20.81], [-2.84, 0.53, 21.08], [-0.95, 4.04, 23.77], [-2.84, 2.34, 24.04], [-0.95, 0.05, 26.27], [-2.84, 1.75, 26.53], [-0.93, 2.8, 29.34], [-2.86, 4.45, 29.69], [-0.92, 1.98, 32.04], [-2.94, 0.4, 32.14], [-16.09, 2.82, 7.35], [-17.98, 4.54, 7.56], [-16.09, 2.26, 9.82], [-17.98, 0.55, 10.04], [-16.09, 4.04, 12.86], [-17.98, 2.34, 13.13], [-16.09, 0.05, 15.36], [-17.98, 1.75, 15.63], [-16.09, 2.82, 18.32], [-17.98, 4.52, 18.58], [-16.09, 2.23, 20.81], [-17.98, 0.53, 21.08], [-16.09, 4.04, 23.77], [-17.98, 2.34, 24.04], [-16.09, 0.05, 26.27], [-17.98, 1.75, 26.53], [-16.01, 2.78, 29.26], [-17.94, 4.45, 29.68], [-15.88, 2.06, 32.01], [-17.83, 0.41, 32.14], [-15.07, 4.23, 46.19], [-12.7, 4.23, 46.38], [-15.07, 1.95, 44.02], [-15.06, 4.23, 44.05], [-15.07, 4.23, 41.75], [-17.43, 4.23, 41.75], [-15.07, 1.95, 39.47], [-15.07, 4.23, 39.47], [-15.06, 4.23, 37.21], [-15.08, 1.95, 37.12], [-15.11, 1.95, 34.92], [-15.12, 4.21, 34.96], [-0.87, 4.23, 46.19], [-17.43, 4.23, 46.38], [-0.87, 1.95, 44.02], [-0.87, 4.23, 44.05], [-0.87, 4.23, 41.75], [-3.24, 4.23, 41.75], [-0.87, 1.95, 39.47], [-0.87, 4.23, 39.47], [-0.87, 4.23, 37.22], [-0.87, 1.95, 37.14], [-0.87, 1.95, 34.94], [-0.87, 4.22, 34.97], [-17.43, 1.95, 46.19], [-15.06, 1.95, 46.38], [-17.43, 4.23, 44.02], [-17.43, 1.95, 44.05], [-17.43, 1.95, 41.75], [-0.87, 1.95, 41.75], [-17.43, 4.23, 39.47], [-17.43, 1.95, 39.47], [-17.44, 1.94, 37.22], [-17.43, 4.23, 37.15], [-17.46, 4.22, 34.97], [-17.46, 1.96, 34.97], [-5.6, 4.23, 46.19], [-3.23, 4.23, 46.38], [-5.6, 1.95, 44.02], [-5.6, 4.23, 44.05], [-5.6, 4.23, 41.75], [-7.97, 4.23, 41.75], [-5.6, 1.95, 39.47], [-5.6, 4.23, 39.47], [-5.6, 4.23, 37.21], [-5.59, 1.95, 37.12], [-5.57, 1.95, 34.92], [-5.55, 4.22, 34.97], [-3.24, 1.95, 46.19], [-0.87, 1.95, 46.38], [-3.24, 4.23, 44.02], [-3.24, 1.95, 44.05], [-3.24, 1.95, 41.75], [-5.6, 1.95, 41.75], [-3.24, 4.23, 39.47], [-3.24, 1.95, 39.47], [-3.23, 1.94, 37.22], [-3.24, 4.23, 37.16], [-3.22, 4.22, 34.97], [-3.21, 1.96, 34.97], [-10.33, 4.23, 46.19], [-7.97, 4.23, 46.38], [-10.33, 1.95, 44.02], [-10.33, 4.23, 44.05], [-10.33, 4.23, 41.75], [-12.7, 4.23, 41.75], [-10.33, 1.95, 39.47], [-10.33, 4.23, 39.47], [-10.33, 4.23, 37.2], [-10.33, 1.95, 37.11], [-10.33, 1.96, 34.95], [-10.33, 4.21, 34.94], [-7.97, 1.95, 46.19], [-5.6, 1.95, 46.38], [-7.97, 4.23, 44.02], [-7.97, 1.95, 44.05], [-7.97, 1.95, 41.75], [-10.33, 1.95, 41.75], [-7.97, 4.23, 39.47], [-7.97, 1.95, 39.47], [-7.94, 1.95, 37.2], [-7.96, 4.23, 37.1], [-7.93, 4.23, 34.92], [-7.97, 1.97, 34.95], [-12.7, 1.95, 46.19], [-10.33, 1.95, 46.38], [-12.7, 4.23, 44.02], [-12.7, 1.95, 44.05], [-12.7, 1.95, 41.75], [-15.07, 1.95, 41.75], [-12.7, 4.23, 39.47], [-12.7, 1.95, 39.47], [-12.72, 1.95, 37.19], [-12.7, 4.23, 37.1], [-12.74, 4.23, 34.91], [-12.7, 1.97, 34.94]], "largest_force_eV_per_A": 0.039}, "notes_on_the_results": {"warnings": ["The Fermi level has reached r²SCAN's own conduction band, whose carriers hold it back, so the barriers are less sure. The edges are read just behind the relaxed atoms.", "The calculated cell of GeSe differs in shape from its measured one by over 5%, so the fit and the strains may not be the real crystal's."]}, "run_times": ["structure search with the learned potential PET-MAD and D3 (196 atoms): 295 s on 16 vCPUs (AMD EPYC).", "r²SCAN+rVV10 potentials and edges of a bulk crystal in our DFT code (8 atoms): 7 s on 16 vCPUs (AMD EPYC).", "HSE06 band edges of a bulk crystal in our DFT code (8 atoms): 10 s on 16 vCPUs (AMD EPYC).", "r²SCAN+rVV10 relaxation of a slab in our DFT code, 3 runs (96 to 196 atoms): 128 to 937 s each on 16 vCPUs (AMD EPYC).", "r²SCAN+rVV10 single point of a slab in our DFT code (196 atoms): 378 s on 60 vCPUs (AMD EPYC).", "r²SCAN+rVV10 single point of a slab in our DFT code, 2 runs (96 to 100 atoms): 93 to 190 s each on 16 vCPUs (AMD EPYC)."]}